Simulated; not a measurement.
{"formula": "Na3PO4", "space_group": "P-42_1c", "property": "refractive index and optical absorption", "method": {"name": "r²SCAN by independent particles, moved to HSE06's gap, without excitons, local fields, phonons or spin–orbit coupling", "program": "dft", "known_error": "In our tests on 54 crystals with direct gaps over 1.2 eV, it missed the refractive index measured below the gap by 3% on average, while Abbe numbers were about a quarter too high, and absorption near the edge was often only half the measured."}, "notes": ["The onsets share the error of HSE06's gap. In our tests on 19 crystals other than halides to which it gave over 6 eV, HSE06 missed the measured gap, mostly an edge of absorption, by 0.65 eV on average, and was usually too narrow.", "The remaining notes are on the crystal's structure and ground state.", "The gap in r²SCAN is typically 20 to 30% too narrow, by our tests."], "values": {"refractive_index_at_long_wavelengths": 1.51, "electronic_permittivity": 2.29, "refractive_index_at_589_nm": 1.52, "refractive_index_at_589_nm_by_polarisation": {"across c": 1.52, "along c": 1.53}, "birefringence_at_long_wavelengths": 0.004, "birefringence_at_589_nm": 0.005, "abbe_number": 72, "onset_of_direct_absorption_at_1_per_μm_eV": 7.1, "onset_above_band_gap_eV": 0.92, "onset_of_direct_absorption_at_10_per_μm_eV": 7.75, "direct_absorption_at_589_nm_per_μm": 0, "efficiency_of_an_ideal_solar_cell_0.5_μm_thick_by_direct_absorption_percent": 0.0}, "measured": ["Measured: refractive index 1.508 (at 589 nm, greatest principal value).", "Measured: refractive index 1.493 (at 589 nm, least principal value).", "Measured: refractive index 1.499 (at 589 nm, middle principal value)."], "structure": {"cell": {"a": 10.798, "c": 6.703}, "sites": [["Na", "2a", 0, 0, 0], ["Na", "2b", 0, 0, 0.5], ["Na", "4d", 0, 0.5, 0.0525], ["Na", "8e", 0.0352, 0.2569, 0.311], ["Na", "8e", 0.2159, 0.7601, 0.042], ["P", "8e", 0.0148, 0.7358, 0.7714], ["O", "8e", 0.0141, 0.2086, 0.9774], ["O", "8e", 0.0812, 0.8331, 0.6391], ["O", "8e", 0.1038, 0.6241, 0.7981], ["O", "8e", 0.1059, 0.3088, 0.6692]], "relaxed_in": "r²SCAN", "starting_structure": "a calculated one from the Materials Project"}, "ground_state": {"method": "r²SCAN", "program": "dft", "energy_above_hull_meV_per_atom": 0, "magnetic_order": "none"}, "notes_on_the_results": {"notes": ["Every transition is moved up by 1.10 eV, which makes the least direct gap 6.19 eV, as in HSE06. That is also its band gap, to within 0.02 eV.", "The transition across r²SCAN's least direct gap, at Γ, is weak: its Kane energy 2|p|²/m is 0.01 eV, as a mean over polarisations (0.02 across c and 0.00 along c). That is summed over the 2 transitions within about 0.03 eV of the lowest. The first transition at that point whose mean Kane energy is 1 eV or more lies 1.32 eV higher.", "Direct absorption that is under 1 per μm, but can still matter in a thick piece, begins at the least direct gap of 6.19 eV.", "Some polarisation reaches 1 per μm at 7.00 eV, and at 7.18 eV all of them do, a spread of 0.18 eV. By axis, it is first reached at 7.18 eV across c and 7.00 eV along c.", "Up to 13 eV, the mean ε₂, smoothed by 0.1 eV, has peaks of 1.1 at 9.0 eV, 1.6 at 10.2 eV and 2.4 at 11.7 eV."]}, "run_times": {"this_property": ["HSE06 single point with band energies (64 atoms, 8 k-points, bands at 4 k-points): 62 s on 32 vCPUs (AMD EPYC).", "r²SCAN single point with independent-particle optics (64 atoms, 24 k-points, 12-point k-mesh for the optics, 399 bands, k·p interpolation between the k-points): 85 s on 16 vCPUs (AMD EPYC).", "r²SCAN single point with independent-particle optics (64 atoms, 24 k-points, 1 k-point for the optics, 113 empty bands): 44 s on 16 vCPUs (AMD EPYC).", "Together these used 67 vCPU-minutes."]}}